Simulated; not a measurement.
{"formula": "Pd12Zn3As", "space_group": "P4/mmm", "property": "optical response and colour of a metal", "method": {"name": "r²SCAN", "program": "dft", "known_error": "In our tests on 21 metals, its reflectance near 633 nm missed the measured one by 4 percentage points in the median, but by 19 to 28 in copper, TiN and AuAl₂, and in an earlier test by 38 in VN."}, "notes": ["The spectrum is that of independent particles, without local fields or spin–orbit coupling. The free electrons' damping isn't calculated, but taken as 0.1 eV. The transitions between bands are smeared by 0.1 eV, and their lifetimes, which would smooth peaks and dips, are left out.", "A reflectance is a flat surface's at normal incidence, and the colour is that of its mirror reflection in daylight. They and ε are means over polarisations. The film is free-standing and has that mean ε, and the sunlight is AM1.5G. The sphere is far smaller than the wavelength, and a value for a range is a mean over photon energy.", "The lowest plasmon is taken as the first energy at which ε₁ rises through zero with an ε₂ under 2, or under 5 if that zero is sharp."], "structure": {"cell": {"a": 3.869, "c": 15.672}, "sites": [["Pd", "1a", 0, 0, 0], ["Pd", "1b", 0, 0, 0.5], ["Pd", "2g", 0, 0, 0.2488], ["Pd", "4i", 0, 0.5, 0.1238], ["Pd", "4i", 0, 0.5, 0.3731], ["Zn", "1c", 0.5, 0.5, 0], ["Zn", "2h", 0.5, 0.5, 0.2467], ["As", "1d", 0.5, 0.5, 0.5]], "relaxed_in": "r²SCAN", "starting_structure": "a guess, made by putting other elements into a known structure and scaling its cell"}, "values": {"unscreened_plasma_energy_of_free_electrons_eV": 3.87, "least_unscreened_plasma_energy_over_polarisations_eV": 3.15, "polarisation_of_plasmon_and_onset": "across c", "lowest_plasmon_eV": null, "interband_onset_eV": null, "reflectance_percent": {"450 nm": 62, "550 nm": 62, "633 nm": 65, "650 nm": 65}, "permittivity_at_633_nm": {"ε1": -9.2, "ε2": 25}, "interband_ε2": {"0.5 eV": 97, "0.75 eV": 59, "1 eV": 41, "1.25 eV": 38, "1.5 eV": 28, "2 eV": 23, "3 eV": 12, "5 eV": 5.8}, "plasmonic_quality_−ε1/ε2_at_633_nm": 0.38, "colour_CIELAB": {"L*": 83, "a*": 1, "b*": 1, "C*": 1}, "sunlight_absorbed_by_an_opaque_piece_percent": 34, "daylight_through_a_10_nm_film_percent": 20, "width_of_hyperbolic_range_eV": 0.0, "absorption_of_a_small_sphere_in_water_um2_per_um3": {"400 to 700 nm": 14, "700 to 1350 nm": 4.2}, "mean_interband_ε2_from_800_to_2500_nm": 48}, "ground_state": {"method": "r²SCAN", "program": "dft", "energy_above_hull_meV_per_atom": 80, "magnetic_order": "none"}, "notes_on_the_results": {"notes": ["The free electrons' plasma energy is 3.87 eV (4.2 across c and 3.1 along c). The plasmon is given for light polarised across c, where the crystal conducts best. That polarisation's ε₁ first rises through zero at 6.86 eV, but with an ε₂ of 3.0 that is too damped to count as a plasmon. With such a loss a zero counts only if its width is under a fifth of its energy, and this one's width is 3.02 eV. That polarisation has no plasmon up to 24 eV.", "For light polarised across c, the ε₂ of the transitions between bands is already over 1 at 0.3 eV, the lowest energy that is looked at, so no onset is given.", "At 633 nm, depending on the polarisation, it reflects 66% across c and 62% along c, a contrast of 4 points.", "The absorption of a small sphere of it in water has no strong, clear peak between 0.5 and 5 eV, but rises to 90 μm² per μm³ by 5 eV. The sphere's plasmon needs ε₁ near −3.5 and a small ε₂.", "From 6.86 eV to 7.16 eV, ε₁ is negative for one polarisation and positive for another. But to count as hyperbolic it has to be larger in size than ε₂ in both, and no such range is 0.05 eV wide. Within that stretch it comes nearest at 7.00 eV, where ε is 0.19 + 3.2i across c and −0.15 + 3.1i along c."]}, "run_times": {"this_property": ["r²SCAN single point with independent-particle optics (16 atoms, 256 k-points, 128-point k-mesh for the optics, 268 bands, k·p interpolation between the k-points): 6.7 min on 4 vCPUs (Intel Xeon)."]}}